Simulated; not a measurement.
{"formula": "Ti2Si3", "space_group": "Fmmm", "property": "optical response and colour of a metal", "method": {"name": "r²SCAN", "program": "dft", "known_error": "In our tests on 21 metals, its reflectance near 633 nm missed the measured one by 4 percentage points in the median, but by 19 to 28 in copper, TiN and AuAl₂, and in an earlier test by 38 in VN."}, "notes": ["The spectrum is that of independent particles, without local fields or spin–orbit coupling. The free electrons' damping isn't calculated, but taken as 0.1 eV. The transitions between bands are smeared by 0.1 eV, and their lifetimes, which would smooth peaks and dips, are left out.", "A reflectance is a flat surface's at normal incidence, and the colour is that of its mirror reflection in daylight. They and ε are means over polarisations. The film is free-standing and has that mean ε, and the sunlight is AM1.5G. The sphere is far smaller than the wavelength, and a value for a range is a mean over photon energy.", "The lowest plasmon is taken as the first energy at which ε₁ rises through zero with an ε₂ under 2, or under 5 if that zero is sharp. The strongest peak of energy loss can lie far higher. Over 8 eV ε₁ often grazes zero, so the plasmon can be many eV wide, and another zero could have counted. Its energy hasn't been tested against measurement."], "structure": {"cell": {"a": 6.894, "b": 7.053, "c": 12.04}, "sites": [["Ti", "8f", 0.25, 0.25, 0.25], ["Ti", "8h", 0, 0.2211, 0], ["Si", "8i", 0, 0, 0.187], ["Si", "16n", 0.1952, 0, 0.4037]], "relaxed_in": "r²SCAN", "starting_structure": "a calculated one from the Alexandria database"}, "values": {"unscreened_plasma_energy_of_free_electrons_eV": 2.46, "least_unscreened_plasma_energy_over_polarisations_eV": 2.24, "polarisation_of_plasmon_and_onset": "along b", "lowest_plasmon_eV": 19.42, "interband_onset_eV": null, "reflectance_percent": {"450 nm": 46, "550 nm": 48, "633 nm": 51, "650 nm": 51}, "permittivity_at_633_nm": {"ε1": 3.3, "ε2": 20}, "interband_ε2": {"0.5 eV": 68, "0.75 eV": 46, "1 eV": 35, "1.25 eV": 31, "1.5 eV": 29, "2 eV": 19, "3 eV": 16, "5 eV": 17}, "colour_CIELAB": {"L*": 75, "a*": 1, "b*": 3, "C*": 3}, "sunlight_absorbed_by_an_opaque_piece_percent": 46, "daylight_through_a_10_nm_film_percent": 25, "width_of_hyperbolic_range_eV": 0.0, "absorption_of_a_small_sphere_in_water_um2_per_um3": {"400 to 700 nm": 12, "700 to 1350 nm": 4.7}, "mean_interband_ε2_from_800_to_2500_nm": 39}, "ground_state": {"method": "r²SCAN", "program": "dft", "energy_above_hull_meV_per_atom": 98, "magnetic_order": "none"}, "notes_on_the_results": {"notes": ["The free electrons' plasma energy is 2.46 eV (2.2 along a, 2.8 along b and 2.4 along c). The plasmon is given for light polarised along b, where the crystal conducts best. That polarisation's ε₁ first rises through zero at 0.53 eV, but with an ε₂ of 72 that is too damped to count as a plasmon. The lowest zero that is sharp, or has little loss, is the plasmon at 19.42 eV.", "For light polarised along b, the ε₂ of the transitions between bands is already over 1 at 0.3 eV, the lowest energy that is looked at, so no onset is given. A clear window, in which it stays under 1 just above the plasmon, is looked for only where the plasmon lies under 5 eV.", "At 633 nm, by axis, ε is 7.7 + 18i along a, −4.4 + 25i along b and 6.7 + 16i along c. Depending on the polarisation, it reflects 48% along a, 61% along b and 45% along c, a contrast of 15 points by the unrounded values.", "The absorption of a small sphere of it in water has no strong, clear peak between 0.5 and 5 eV, but rises to 32 μm² per μm³ by 5 eV. The sphere's plasmon needs ε₁ near −3.5 and a small ε₂.", "From 4.13 eV to 5.28 eV, ε₁ is negative for one polarisation and positive for another, and that is the widest of several such stretches. But to count as hyperbolic it has to be larger in size than ε₂ in both, and no such range is 0.05 eV wide. Within that stretch it comes nearest at 4.88 eV, where ε is 3.4 + 19i along a, −2.4 + 13i along b and 2.3 + 17i along c."]}, "run_times": {"this_property": ["r²SCAN single point with independent-particle optics (10 atoms, 400 k-points, 66 empty bands): 23 min on 4 vCPUs (AMD EPYC)."]}}